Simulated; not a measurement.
{"material": "amorphous Zr₈₇Sc₁₃ oxynitride with 49% N", "nominal_atomic_percent": {"N": 29.82, "O": 31.03, "Sc": 5.09, "Zr": 34.06}, "how_its_cells_were_made": "The learned potential PET-MAD-S 1.6 cooled 6 melts of about 97 atoms (starting temperature 3900 to 4300 K) at 85 to 270 K/ps, with its pressure corrected to DFT's, to 45% of their starting temperature, and then to 300 K in a few ps. VASP, in r²SCAN+rVV10 without spin, then relaxed each glass's atoms and volume at 0 K. Springs kept the hot anions from pairing. So fast a quench leaves more disorder than a real glass has, and the composition may really crystallise or unmix.", "remarks": ["Some of these results are doubtful; see the notes after them."], "cell": "Number 2 of 5. One cell's values scatter about the glass's.", "atoms_in_the_cell": {"N": 29, "O": 30, "Sc": 5, "Zr": 33}, "structure": {"method": "A learned potential's quench, last relaxed in r²SCAN+rVV10 by our DFT code.", "cubic_cell_side_angstrom": 10.893, "positions_angstrom": {"N": [[5.07, 4.87, 0.24], [6.82, 10.72, 2.97], [7.59, 1.79, 1.15], [7.56, 5.23, 9.23], [2.21, 0.85, 8.5], [7.05, 7.76, 0.2], [0.33, 8.42, 5.05], [6.37, 5.21, 3.14], [9.47, 3.4, 6.51], [0.56, 9.31, 2.29], [9.19, 2.38, 9.31], [8.27, 0.59, 6.12], [3.02, 9.42, 3.2], [3.71, 6.83, 2.76], [4.93, 2.25, 2.32], [2.37, 3.87, 2.18], [7.7, 7.97, 5.93], [2.42, 4.17, 10.17], [4.45, 2.07, 9.97], [0.43, 8.59, 7.79], [10.37, 5.95, 7.43], [10.26, 5.21, 10.19], [2.39, 6.55, 8.05], [6.95, 10.26, 9.2], [10.44, 1.12, 1.09], [6.23, 7.95, 3.41], [0.91, 6.42, 2.36], [6.78, 2.55, 7.82], [8.59, 2.7, 3.76]], "O": [[4.72, 10.18, 0.45], [2.34, 1.26, 3.85], [9.55, 6.04, 4.65], [6.9, 5.3, 6.17], [0.34, 3.58, 4.25], [8.8, 9.95, 0.94], [2.58, 9.79, 6.03], [4.43, 4.5, 8.21], [2.36, 1.41, 0.89], [3.65, 4.31, 4.82], [8.9, 9.42, 3.63], [3.96, 1.78, 6.3], [1.88, 9.59, 10.8], [0.39, 0.49, 6.1], [9.9, 10.58, 9.22], [5.31, 9.96, 5.58], [1.82, 6.74, 10.72], [8.68, 6.96, 2.35], [8.61, 7.73, 8.39], [6.0, 2.65, 4.63], [10.68, 0.79, 3.62], [1.9, 3.89, 7.04], [4.11, 9.87, 8.72], [4.16, 7.59, 0.22], [5.29, 7.19, 8.65], [10.72, 3.63, 1.63], [10.15, 7.99, 10.65], [8.32, 4.46, 1.34], [3.92, 7.2, 5.81], [1.69, 6.01, 5.38]], "Sc": [[7.57, 8.74, 2.05], [8.5, 9.1, 9.87], [2.91, 2.86, 8.54], [9.7, 4.42, 3.2], [5.94, 3.66, 9.35]], "Zr": [[7.29, 3.24, 6.03], [3.21, 0.3, 10.26], [1.08, 4.97, 0.63], [6.99, 6.68, 7.77], [9.27, 2.71, 0.37], [7.99, 0.93, 8.28], [5.87, 0.68, 1.42], [0.42, 6.96, 9.14], [7.41, 6.48, 4.33], [9.25, 4.27, 8.52], [4.02, 10.83, 6.96], [1.91, 7.88, 6.43], [1.34, 10.24, 4.17], [0.28, 4.6, 6.06], [6.82, 3.27, 2.7], [10.44, 7.76, 3.22], [9.86, 1.73, 5.31], [3.43, 5.32, 6.64], [2.38, 8.2, 1.61], [8.54, 6.15, 0.18], [0.58, 10.66, 7.92], [5.42, 6.41, 1.66], [9.73, 7.68, 6.48], [3.99, 2.42, 4.3], [8.85, 0.52, 2.5], [10.87, 10.08, 0.45], [1.11, 2.08, 2.35], [4.42, 8.42, 4.24], [5.47, 8.88, 9.92], [2.43, 5.45, 3.47], [7.32, 9.89, 5.01], [3.6, 6.03, 9.77], [3.79, 3.24, 0.72]]}}, "density": {"method": "The volume that VASP's r²SCAN+rVV10 gave after the learned potential's quench.", "known_error": "It was 4% from the measured density (root mean square) in 45 oxide glasses and dense films.", "g_per_cm3": 5.29}, "thermal_conductivity": {"method": "Calculated by the harmonic theory of Allen and Feldman, in r²SCAN+rVV10 without spin, by our plane-wave PAW DFT code. That relaxed the cell's atoms again at its volume, to 0.003 eV/Å, and found its force constants by perturbation theory, at 500 eV and Γ. They were interpolated to 4×4×4 wavevectors, with the long-ranged forces of the Born charges. A mode's diffusivity sums its couplings to the others by the heat flux, and we gave that sum's delta function a Gaussian's standard deviation of 1.2 meV, which is four spacings of the lower half of the modes. The modes have Bose–Einstein statistics, and the structure is frozen at every temperature. Anharmonicity, the long free paths of sound waves, any electrons' heat and a film's interfaces are left out.", "known_error": "It usually reads low, and it failed its check on films. For about 55 bulk oxide glasses at room temperature, it gave a median 0.8 of the measured value, and 0.65 to 1.1 for eight in ten. About a quarter of those were measured as diffusivities, which we multiplied by our own heat capacities. For 19 oxide and nitride films the median was 0.8 too, but that range was 0.5 to 1.6, and it predicted the changes between one laboratory's films no better than assuming none. In–Zn and In–Ga–Zn oxides read 0.45 to 0.75, and no oxide of Hf or Zr could be checked. Other temperatures are nearly unchecked, and the cold values can be much lower still, as Si₃N₄'s was at 100 K.", "at_300_k_w_per_m_k": 0.966, "along_x_y_and_z_at_300_k_w_per_m_k": [0.924, 1.0, 0.969], "by_temperature_w_per_m_k": {"100 K": 0.48, "150 K": 0.674, "200 K": 0.808, "250 K": 0.901, "300 K": 0.966, "400 K": 1.05, "500 K": 1.09, "600 K": 1.12}}, "dielectric_response": {"method": "Perturbation theory in r²SCAN+rVV10 by our DFT code, on a shifted 2×2×2 mesh, with the ions' part from the harmonic modes at Γ. One soft mode can dominate that part in a cell.", "known_error": "These weren't themselves checked against measurements. In 356 oxide cells both constants were a median 2% above those of a method in VASP, whose static constant erred by about 25% against measured oxides. That one was 1.6 to 1.8 times too high for five of nine films with much La or Zr, and only 0.4 to 0.6 of the four highest measured constants, those of Nb₂O₅, SrTa₂O₆, LaLuO₃ and a bismuth borate.", "electronic_dielectric_constant": 6.38, "static_dielectric_constant": 31.8, "mean_born_charges_e": {"N": -3.46, "O": -2.83, "Sc": 3.86, "Zr": 5.03}}, "notes_on_the_results": {"remarks": ["3 of the 6 melts showed Bragg peaks at first, and ended amorphous only when cooled again, faster.", "1 of the 6 melts ended with crystallites or stacked layers, and is left out."]}, "run_times": ["r²SCAN+rVV10 relaxation, perturbation theory with a field and Allen–Feldman sums in our DFT code (97 atoms): 664 s on 16 vCPUs (AMD EPYC)."]}